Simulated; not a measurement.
{"formula": "Rb2AuNpO6", "space_group": "I4/mmm", "property": "Bader charges", "method": {"name": "r²SCAN, with Bader's analysis of the density", "program": "our DFT code", "known_error": "In our tests on over 100 crystals, our DFT code's and VASP's mean charges of an element differed by 0.01 e in the median, and by about 0.3 e at most, in perchlorates, where our DFT code's match a calculation with all the electrons."}, "notes": ["A Bader charge is not an oxidation state: in a salt it's usually smaller, and in an alloy it also counts how the atoms share the space.", "Our own script averages the atoms' charges, and gives any maximum of the density on a bond between two like atoms of a non-metal or metalloid to those atoms.", "The values leave out spin–orbit coupling.", "The remaining notes are on the crystal's structure and ground state.", "Where empty 5f levels set the gap, that in r²SCAN can be far narrower than a hybrid functional's, and we haven't tested it against measurement.", "With spin–orbit coupling a gap in r²SCAN is usually too narrow, so it needn't be nearer the real one than the gap without."], "values": {"mean_charges_e": {"Rb": 0.88, "Au": 1.26, "Np": 2.92, "O": -0.99}, "mean_basin_volumes_Å3": {"Rb": 23.8, "Au": 18.1, "Np": 13.1, "O": 14.4}}, "structure": {"cell": {"a": 5.761, "c": 9.951}, "sites": [["Rb", "4d", 0, 0.5, 0.25], ["Au", "2a", 0, 0, 0], ["Np", "2b", 0, 0, 0.5], ["O", "4e", 0, 0, 0.3143], ["O", "8h", 0.2426, 0.2426, 0]], "relaxed_in": "r²SCAN", "starting_structure": "a calculated one from the Alexandria database"}, "ground_state": {"method": "r²SCAN", "program": "our DFT code", "energy_above_hull_meV_per_atom": 21, "magnetic_order": "none"}, "run_times": {"this_property": ["Our DFT code, r²SCAN single point with Bader charges (10 atoms, 245 k-points): 21 s on 4 vCPUs (Intel Xeon)."]}}